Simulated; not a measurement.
{"formula": "GdYS2F2", "space_group": "P4mm", "property": "Mössbauer parameters", "of": {"nucleus": "155Gd"}, "method": {"name": "r²SCAN", "program": "dft", "known_error": "In our tests its isomer shifts missed 17 measured ones by 0.02 mm/s on average, of a range of 0.7."}, "notes": ["The parameters are for atoms at rest. Velocities are for the γ ray of 86.5 keV. The coupling is eQVzz, for the ground level's tabulated quadrupole moment Q of +1270 mb (Stone, IAEA, INDC(NDS)-0833, 2021).", "The isomer shift is against a source in SmPd₃, from the density at the nucleus by a straight line that is fitted to the measured shifts of 17 sites. Thirteen of those sites are in closely related silicides, and none is in an oxide. In our tests on three metals, Vzz was 0.4 to 1.6 times the measured one.", "Spin–orbit coupling is left out, which can move the gradients at and beside Gd. In our tests it moved some heavy elements' by next to nothing, and Bi's in Bi₂Se₃ by over half.", "The gradients are those of the magnetic state, whose order, uneven filling of the orbitals or slight distortion can give a site a gradient or an asymmetry that the structure's symmetry forbids.", "The remaining notes are on the crystal's structure and ground state.", "The gap in r²SCAN is typically 20 to 30% too narrow, by our tests.", "r²SCAN can choose the wrong magnetic order, or give one to a crystal that really has none."], "structure": {"cell": {"a": 3.806, "c": 6.841}, "sites": [["Gd", "1a", 0, 0, 0], ["Y", "1b", 0.5, 0.5, 0.4557], ["S", "1a", 0, 0, 0.5811], ["S", "1b", 0.5, 0.5, 0.8731], ["F", "2c", 0.5, 0, 0.2311]], "relaxed_in": "r²SCAN", "starting_structure": "a calculated one from the Open Quantum Materials Database"}, "values": {"sites": {"Gd": {"isomer_shift_mm_per_s": 0.6, "quadrupole_coupling_mm_per_s": 1.5, "Vzz_1e21_V_per_m2": 3.4, "asymmetry": 0.01, "Vzz_axis": "along c"}}}, "ground_state": {"method": "r²SCAN", "program": "dft", "energy_above_hull_meV_per_atom": 2, "magnetic_order": "antiferromagnetic"}, "notes_on_the_results": {"notes": ["No hyperfine field is given, since in our tests at Eu and Gd its contact part was 3 to 8 times the whole measured field."]}, "run_times": {"this_property": ["r²SCAN single point with electric field gradients (12 atoms, 250 k-points, spin-polarised): 26 s on 16 vCPUs (Intel Xeon)."]}}